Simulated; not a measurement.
{"formula": "YRhH3", "space_group": "Cmcm", "property": "plasma frequency and Fermi velocity", "method": {"name": "r²SCAN", "program": "The DFT code and BoltzTraP2 26.3.1", "known_error": "In our tests on 28 metals, its plasma frequencies missed the measured ones by 13% in the median and were mostly too high, most of all in the magnets Fe and FeSn, at 1.7 and 2.6 times the measured."}, "notes": ["BoltzTraP2 interpolated the bands from 847 irreducible k-points. The sums over the Fermi surface are at 300 K, without spin–orbit coupling. The plasma frequency is Drude's, unscreened. All electrons are taken to have one mean free path λ, which isn't calculated. Correlations that make electrons heavier are left out."], "caution": "Some of these results are doubtful; see the notes after them.", "structure": {"cell": {"a": 3.807, "b": 11.327, "c": 4.653}, "sites": [["Y", "4c", 0, 0.1292, 0.25], ["Rh", "4c", 0, 0.4173, 0.25], ["H", "4c", 0, 0.9203, 0.25], ["H", "8f", 0, 0.3138, 0.5037]], "relaxed_in": "r²SCAN", "starting_structure": "a calculated one from the Alexandria database"}, "values": {"plasma_frequency_eV": 3.99, "rms_fermi_velocity_1e5_m_per_s": 8.01, "resistivity_times_mean_free_path_1e-16_ohm_m2": 25.3, "lowest_plasma_frequency_eV": 0.63, "highest_plasma_frequency_eV": 6.86, "resistivity_times_mean_free_path_along_best_axis_1e-16_ohm_m2": 8.58, "resistivity_times_mean_free_path_along_worst_axis_1e-16_ohm_m2": 952}, "ground_state": {"method": "r²SCAN", "program": "dft", "energy_above_hull_meV_per_atom": 0, "magnetic_order": "none"}, "notes_on_the_results": {"notes": ["The plasma frequency is 6.86 eV along a, 0.64 along c and 0.63 along b, with a root mean square of 3.99. On their own k-mesh, these sums have 0.095 states per eV and atom at the Fermi level.", "The resistivity times λ is 8.58 × 10⁻¹⁶ Ω m² along a, 872 along c and 952 along b, with a harmonic mean of 25.3.", "Its free electrons move almost only along one direction. Such a metal often opens a gap by a Peierls distortion, which needs a larger cell or less symmetry than the relaxation allows."]}, "run_times": {"this_property": ["r²SCAN single point with band energies (10 atoms, 480 k-points, bands at 132 k-points): 7 s on 4 vCPUs (AMD EPYC).", "r²SCAN single point with band energies, 4 runs (10 atoms, 480 k-points): from 4 s (bands at 320 k-points) to 10 s (bands at 318 k-points) on 16 vCPUs, summing to 27 s.", "BoltzTraP2, band interpolation and Boltzmann transport, 3 runs (10 atoms, 4 bands): from 3 s (132 irreducible k-points) to 4 s (847 irreducible k-points) on 4 vCPUs (AMD EPYC), summing to 10 s.", "Together these used 8.3 vCPU-minutes."]}}